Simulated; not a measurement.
{"conductor": "OsAl (CsCl type)", "space_group": "Pm-3m (221)", "shape": "a free-standing wire along [110]", "atoms_in_the_bare_cut's_repeat": "Al3Os2", "nominal_diameter_nm_at_r²SCAN's_lattice": 0.45, "series": ["The wires of OsAl (CsCl type) along [110]"], "about": "The ballistic conductance counts the channels that are open along the current, with the atoms at rest. It's the most that this perfect periodic structure could pass, with ideal contacts, and isn't a resistivity: a real line conducts far less once it's longer than a mean free path, and roughness can scatter its surface's states most.", "method": "Plane-wave PAW DFT in VASP, in r²SCAN, PBEsol and RPBE, at 450 eV, with the datasets Al and Os, about 11 Å of vacuum and no dipole correction. The structure is r²SCAN's, and in PBEsol and RPBE it's scaled evenly to that method's own bulk volume, without being relaxed again. The self-consistent run, which gives the work function, has a Gaussian smearing of 0.06 eV, and k-points that span 60 Å or more. In its fixed potential we took the bands and their slopes at 60 k-points in r²SCAN, on a mesh that is 10 times as fine near the Fermi level. Our own script then continued each level linearly across its cell of that mesh, found the chemical potential at 300 K, and averaged the number of open channels over the electrons' energies. The bulk's values are calculated likewise, along the same direction. The nominal diameter and cross-section are those of a cylinder that holds the conductor's atoms at the bulk's mean volume for an atom. The excess energy is at 0 K, over as much of the bulk crystal as its atoms make, with the rest as Al metal. That is a lower bound, as the conductor may form a richer compound before it can stand beside that element. 1 fΩ m² is 10⁻¹⁵ Ω m², and one quantum is 77.5 µS.", "structure_found_by": "Of the round cuts of about this diameter through the crystal, we took the one that breaks the fewest bonds for its girth and keeps near the formula, by a count of bonds and not by DFT. It keeps r²SCAN's bulk lattice along its axis, in the shortest repeat. PBEsol relaxed all its atoms, both as cut and from a shaken start with no symmetry. The shaken one ended no lower, to within 4 meV, so r²SCAN then relaxed the other. Longer repeats and other packings weren't searched, so it needn't be the lowest form, and a real wire might reconstruct or break up. r²SCAN's relaxation has 0.1 eV of smearing, and k-points that span 80 Å or more. With those it also tried a start with parallel moments and one with mixed signs. The cell is 0.059 eV lower with moments, so it was relaxed again with them, and the other methods start from those. Each method's final run also started from larger moments, whose state is taken, with no further relaxation, if it's over 3 meV lower. r²SCAN was also searched again with its final run's settings, from parallel and mixed moments, and the lowest settled state is taken if it's over 3 meV lower, in that method alone and with no further relaxation. Another magnetic order may be lower still.", "tests": "Our sums gave free electrons' exact conductance within 1% in one, two and three dimensions, but they can miscount at a node or a small gap, usually upwards, unless the mesh there is very fine. Several metals' bulk conductances are within about 1% of those that a second code, our DFT code, gave by another method, and CoSi's and CuAl2's within 3%. A finer mesh moved most tested bulks' by at most about 1%. In six wires, of Cu, Ru, Mo, NiAl, CoSi and NbAs, a cutoff of 600 eV, 5 Å more vacuum or denser k-points in the self-consistent run moved r²SCAN's conductance by at most 1.3%, its excess energy by 0.2% and its work function by 0.09 eV (2%). Two other settings matter more. ", "lab_check": "The conductance hasn't been checked against measurements. The work functions missed our check, on 24 clean faces of ten elements, in films of 1.5 nm or more, against Derry, Kern and Worth's recommended values (as arXiv:1902.07811 quotes them). On average r²SCAN's were 0.28 eV (5.9%) off, PBEsol's 0.20 eV (4.2%) and RPBE's 0.41 eV (8.7%), mostly too low, where our mark was 5%. Their changes between faces were 38 to 43% off, against a mark of 35%, though about 89% had the right sign.", "doubts": ["Some of these results are doubtful; see the notes after them."], "results": {"r²SCAN": {"ballistic_conductance_along": {"[110]": {"in_quanta_of_2e2_over_h": 0.994, "per_area_of_the_cross_section_per_fOhm_m2": 0.485, "the_bulk's_per_fOhm_m2": 1.36, "over_the_bulk's": 0.357, "quanta_with_the_chemical_potential_shifted_by_eV": {"-0.2": 1.98, "-0.1": 1.06, "+0.1": 1.1, "+0.2": 2.1}, "percent_in_the_up_spin": 100, "conductivity_over_the_bulk's_if_all_states_had_one_lifetime": 0.311}}, "density_of_states_at_the_chemical_potential_per_eV_and_atom_of_the_conductor": 0.17, "the_bulk's_density_of_states": 0.623, "work_function_eV": 4.13, "excess_energy_eV_per_atom": 1.787, "excess_energy_per_nominal_surface_J_m2": 2.39, "moments_in_the_atoms'_spheres_muB": {"least": 0.02, "most": 0.32, "sum": 0.53}}, "PBEsol": {"lengths_scaled_by": 0.9991, "ballistic_conductance_along": {"[110]": {"in_quanta_of_2e2_over_h": 2.85, "per_area_of_the_cross_section_per_fOhm_m2": 1.39, "the_bulk's_per_fOhm_m2": 1.37, "over_the_bulk's": 1.02, "quanta_with_the_chemical_potential_shifted_by_eV": {"-0.2": 1.94, "-0.1": 2.33, "+0.1": 2.51, "+0.2": 2.39}, "percent_in_the_up_spin": 49, "conductivity_over_the_bulk's_if_all_states_had_one_lifetime": 0.736}}, "density_of_states_at_the_chemical_potential_per_eV_and_atom_of_the_conductor": 1.12, "the_bulk's_density_of_states": 0.643, "work_function_eV": 4.14, "excess_energy_eV_per_atom": 1.832, "excess_energy_per_nominal_surface_J_m2": 2.45, "moments_in_the_atoms'_spheres_muB": {"least": 0.01, "most": 0.16, "sum": 0.27}}, "RPBE": {"lengths_scaled_by": 1.0117, "ballistic_conductance_along": {"[110]": {"in_quanta_of_2e2_over_h": 2.74, "per_area_of_the_cross_section_per_fOhm_m2": 1.31, "the_bulk's_per_fOhm_m2": 1.33, "over_the_bulk's": 0.98, "quanta_with_the_chemical_potential_shifted_by_eV": {"-0.2": 1.99, "-0.1": 2.16, "+0.1": 2.5, "+0.2": 2.45}, "percent_in_the_up_spin": 47, "conductivity_over_the_bulk's_if_all_states_had_one_lifetime": 0.734}}, "density_of_states_at_the_chemical_potential_per_eV_and_atom_of_the_conductor": 1.03, "the_bulk's_density_of_states": 0.683, "work_function_eV": 4.11, "excess_energy_eV_per_atom": 1.516, "excess_energy_per_nominal_surface_J_m2": 1.98, "moments_in_the_atoms'_spheres_muB": {"least": 0.01, "most": 0.18, "sum": 0.29}}, "PBEsol+SOC": {"no_result": "It's magnetic in PBEsol, and we added spin–orbit coupling only where there are no moments."}}, "agreement_on_the_conductance_per_area": {"[110]": {"range_across_methods_as_percent_of_their_mean": 86, "it_is": "within 3% of the bulk's in at least one method"}}, "inside_the_wire": {"about": "In r²SCAN. The shares of the conductance along [110] weigh each state by its projections on the atoms' spheres, which favour d orbitals.", "a_bond_joins_atoms_of_the_ideal_cut_within_A": 3.12, "percent_of_the_bulk's_bonds_lost": 60, "mean_change_in_a_bond's_length_percent": 3.5, "widest_distance_across_between_nuclei_A": 3.5, "percent_of_atoms_that_lost_a_bond": 100, "percent_of_the_conductance_on_those": 100}, "structure_in_r²SCAN": {"repeat_A": [[4.2392, 0.0, 0.0]], "currents'_directions": {"[110]": [1.0, 0.0, 0.0]}, "atoms_A": [["Os", 2.12, 3.297, 6.637], ["Al", 0.0, 2.214, 5.226], ["Os", 0.0, 4.336, 6.312], ["Al", 0.0, 3.205, 8.411], ["Al", 2.12, 5.697, 5.89]], "their_moments_muB": [0.33, 0.09, 0.02, 0.08, 0.02]}, "notes_on_the_results": {"doubts": ["An atom moved by 0.9 Å from the ideal cut, so this has partly rebuilt itself, and may no longer have the named faces or the crystal's packing.", "It has moments in r²SCAN, unlike the bulk in these runs. r²SCAN tends to overestimate a metal's moments, so they may be too large or spurious."]}, "run_times": ["r²SCAN relaxation of a bulk crystal, in VASP, 3 runs (1 to 2 atoms): 12 to 28 s each on 16 vCPUs (AMD EPYC).", "r²SCAN bands of a bulk crystal, in VASP (2 atoms): 427 s on 16 vCPUs (AMD EPYC).", "PBEsol relaxation of a bulk crystal, in VASP, 4 runs (1 to 2 atoms): 6 to 10 s each on 16 vCPUs (AMD EPYC, Intel Xeon).", "PBEsol bands of a bulk crystal, in VASP (2 atoms): 176 s on 16 vCPUs (AMD EPYC).", "RPBE relaxation of a bulk crystal, in VASP, 4 runs (1 to 2 atoms): 6 to 12 s each on 16 vCPUs (AMD EPYC).", "RPBE bands of a bulk crystal, in VASP (2 atoms): 134 s on 16 vCPUs (Intel Xeon).", "PBEsol bands with spin–orbit coupling of a bulk crystal, in VASP (2 atoms): 697 s on 16 vCPUs (AMD EPYC).", "PBEsol relaxation of a wire, in VASP, 2 runs (5 atoms): 126 to 134 s each on 16 vCPUs (AMD EPYC).", "r²SCAN relaxation of a wire, in VASP, 2 runs (5 atoms): 147 to 407 s each on 16 vCPUs (AMD EPYC).", "r²SCAN single point of a wire, in VASP, 5 runs (5 atoms): 131 to 205 s each on 16 vCPUs (AMD EPYC).", "r²SCAN bands of a wire, in VASP (5 atoms): 466 s on 16 vCPUs (AMD EPYC).", "r²SCAN single point of a bulk crystal, in VASP, 2 runs (1 to 2 atoms): 20 to 95 s each on 16 vCPUs (AMD EPYC).", "PBEsol bands of a wire, in VASP (5 atoms): 200 s on 16 vCPUs (AMD EPYC).", "PBEsol single point of a wire, in VASP (5 atoms): 50 s on 16 vCPUs (AMD EPYC).", "PBEsol single point of a bulk crystal, in VASP, 2 runs (1 to 2 atoms): 5 to 38 s each on 16 vCPUs (AMD EPYC).", "RPBE bands of a wire, in VASP (5 atoms): 247 s on 16 vCPUs (AMD EPYC).", "RPBE single point of a wire, in VASP (5 atoms): 80 s on 16 vCPUs (AMD EPYC).", "RPBE single point of a bulk crystal, in VASP, 2 runs (1 to 2 atoms): 37 to 53 s each on 16 vCPUs (AMD EPYC)."]}